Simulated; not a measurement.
{"formula": "Mn3F8·12H2O", "space_group": "P-1", "property": "electric field gradients and quadrupole couplings", "method": {"name": "r²SCAN+U+rVV10 (U = 1.7 eV on Mn)", "program": "dft", "known_error": "In our tests on 74 crystals, none a known magnet or with a U, 83 quadrupole couplings lay typically 10% from the measured ones, but small ones can be far off, and in four salts with nearly degenerate d orbitals Fe's Mössbauer splittings were mostly 1.6 to 3 times too large."}, "notes": ["The gradients are for atoms at rest. Vzz is the tensor's principal value of largest size. A coupling is the size of eQVzz/h, for the isotope's tabulated quadrupole moment Q (Stone, IAEA, INDC(NDS)-0833, 2021). A site's number counts its element's sites in the structure's order.", "The gradients are those of the magnetic state, whose order, uneven filling of the orbitals or slight distortion can give a site a gradient or an asymmetry that the structure's symmetry forbids. Where it makes a site's atoms differ, the largest is given. An NQR line leaves out the hyperfine field of that order, which would split it.", "Our tests had no ²H. Where water or a CH₃, NH₃ or NH₄ group turns, a measured coupling is an average, and can be far smaller.", "The remaining notes are on the crystal's structure and ground state.", "In our tests on oxides of divalent Mn or Ni, the gap in r²SCAN with a U was mostly too narrow, by up to 1.8 eV.", "r²SCAN+U+rVV10 can choose the wrong magnetic order, or give one to a crystal that really has none."], "caution": "Some of these results are doubtful; see the notes after them.", "values": {"sites": {"Mn1": {"Vzz_1e21_V_per_m2": -2.79, "asymmetry": 0.58, "Vzz_axis": "towards a neighbouring O", "isotope": "55Mn", "quadrupole_coupling_size_MHz": 22.3, "highest_NQR_line_MHz": 6.31}, "Mn2": {"Vzz_1e21_V_per_m2": -5.7, "asymmetry": 0.08, "Vzz_axis": "at 90° to its shortest bond (to F)", "isotope": "55Mn", "quadrupole_coupling_size_MHz": 45.5, "highest_NQR_line_MHz": 13.6}, "O1": {"Vzz_1e21_V_per_m2": -14.5, "asymmetry": 0.68, "isotope": "17O", "quadrupole_coupling_size_MHz": 9.0, "highest_NQR_line_MHz": 2.51}, "O2": {"Vzz_1e21_V_per_m2": -12.1, "asymmetry": 0.82, "isotope": "17O", "quadrupole_coupling_size_MHz": 7.49, "highest_NQR_line_MHz": 2.04}, "O3": {"Vzz_1e21_V_per_m2": -13.1, "asymmetry": 0.77, "isotope": "17O", "quadrupole_coupling_size_MHz": 8.09, "highest_NQR_line_MHz": 2.22}, "O4": {"Vzz_1e21_V_per_m2": -14.4, "asymmetry": 0.66, "isotope": "17O", "quadrupole_coupling_size_MHz": 8.93, "highest_NQR_line_MHz": 2.5}, "O5": {"Vzz_1e21_V_per_m2": -12.8, "asymmetry": 0.8, "isotope": "17O", "quadrupole_coupling_size_MHz": 7.92, "highest_NQR_line_MHz": 2.17}, "O6": {"Vzz_1e21_V_per_m2": -11.6, "asymmetry": 0.9, "isotope": "17O", "quadrupole_coupling_size_MHz": 7.16, "highest_NQR_line_MHz": 1.93}, "H1": {"Vzz_1e21_V_per_m2": 3.55, "asymmetry": 0.13, "isotope": "2H", "quadrupole_coupling_size_MHz": 0.245, "highest_NQR_line_MHz": 0.192}, "H2": {"Vzz_1e21_V_per_m2": 3.41, "asymmetry": 0.11, "isotope": "2H", "quadrupole_coupling_size_MHz": 0.236, "highest_NQR_line_MHz": 0.183}, "H3": {"Vzz_1e21_V_per_m2": 3.65, "asymmetry": 0.13, "isotope": "2H", "quadrupole_coupling_size_MHz": 0.252, "highest_NQR_line_MHz": 0.198}, "H4": {"Vzz_1e21_V_per_m2": 3.23, "asymmetry": 0.12, "isotope": "2H", "quadrupole_coupling_size_MHz": 0.223, "highest_NQR_line_MHz": 0.174}, "H5": {"Vzz_1e21_V_per_m2": 3.61, "asymmetry": 0.12, "isotope": "2H", "quadrupole_coupling_size_MHz": 0.25, "highest_NQR_line_MHz": 0.195}, "H6": {"Vzz_1e21_V_per_m2": 3.62, "asymmetry": 0.1, "isotope": "2H", "quadrupole_coupling_size_MHz": 0.25, "highest_NQR_line_MHz": 0.194}, "H7": {"Vzz_1e21_V_per_m2": 3.38, "asymmetry": 0.12, "isotope": "2H", "quadrupole_coupling_size_MHz": 0.234, "highest_NQR_line_MHz": 0.182}, "H8": {"Vzz_1e21_V_per_m2": 3.45, "asymmetry": 0.1, "isotope": "2H", "quadrupole_coupling_size_MHz": 0.239, "highest_NQR_line_MHz": 0.185}, "H9": {"Vzz_1e21_V_per_m2": 3.22, "asymmetry": 0.16, "isotope": "2H", "quadrupole_coupling_size_MHz": 0.223, "highest_NQR_line_MHz": 0.176}, "H10": {"Vzz_1e21_V_per_m2": 3.64, "asymmetry": 0.14, "isotope": "2H", "quadrupole_coupling_size_MHz": 0.252, "highest_NQR_line_MHz": 0.197}, "H11": {"Vzz_1e21_V_per_m2": 3.43, "asymmetry": 0.12, "isotope": "2H", "quadrupole_coupling_size_MHz": 0.237, "highest_NQR_line_MHz": 0.185}, "H12": {"Vzz_1e21_V_per_m2": 2.96, "asymmetry": 0.12, "isotope": "2H", "quadrupole_coupling_size_MHz": 0.204, "highest_NQR_line_MHz": 0.159}, "F1": {"Vzz_1e21_V_per_m2": 9.71, "asymmetry": 0.21}, "F2": {"Vzz_1e21_V_per_m2": 9.63, "asymmetry": 0.31}, "F3": {"Vzz_1e21_V_per_m2": 8.98, "asymmetry": 0.5}, "F4": {"Vzz_1e21_V_per_m2": 10.3, "asymmetry": 0.33}}}, "structure": {"cell": {"a": 6.074, "b": 8.843, "c": 9.198, "alpha": 109.81, "beta": 102, "gamma": 108.95}, "sites": [["Mn", "1a", 0, 0, 0], ["Mn", "2i", 0.1467, 0.6919, 0.3773], ["O", "2i", 0.0435, 0.943, 0.7618], ["O", "2i", 0.1778, 0.2883, 0.0657], ["O", "2i", 0.2317, 0.4231, 0.6228], ["O", "2i", 0.3439, 0.0016, 0.1098], ["O", "2i", 0.417, 0.7033, 0.0251], ["O", "2i", 0.4803, 0.2187, 0.6533], ["H", "2i", 0.0201, 0.0066, 0.3074], ["H", "2i", 0.0974, 0.3234, 0.987], ["H", "2i", 0.1179, 0.8715, 0.7033], ["H", "2i", 0.1868, 0.365, 0.1754], ["H", "2i", 0.2376, 0.4552, 0.5316], ["H", "2i", 0.2648, 0.594, 0.956], ["H", "2i", 0.3269, 0.3524, 0.6241], ["H", "2i", 0.3558, 0.0967, 0.5786], ["H", "2i", 0.3814, 0.8979, 0.0709], ["H", "2i", 0.4663, 0.0859, 0.2199], ["H", "2i", 0.4585, 0.304, 0.0263], ["H", "2i", 0.4968, 0.7608, 0.2306], ["F", "2i", -0.0059, 0.3943, 0.8499], ["F", "2i", 0.1356, 0.909, 0.4122], ["F", "2i", 0.1751, 0.4819, 0.3515], ["F", "2i", 0.2892, 0.7789, 0.6037]], "relaxed_in": "r²SCAN+U+rVV10 (U = 1.7 eV on Mn)", "starting_structure": "a calculated one from the Materials Project"}, "ground_state": {"method": "r²SCAN+U+rVV10", "program": "dft", "energy_above_hull_meV_per_atom": 0, "magnetic_order": "ferromagnetic", "kind_of_order_is_decided_in_this_method": false}, "notes_on_the_results": {"notes": ["By Löwdin's projections, Mn1's d orbitals hold 5.19 electrons, and dxy + dx²−y² − (dxz + dyz)/2 − dz² is −0.01, with z along the axis of Vzz; Mn2's d orbitals hold 4.87 electrons, and dxy + dx²−y² − (dxz + dyz)/2 − dz² is −0.53, with z along the axis of Vzz. These counts move charge from anions to cations, so they compare only between sites with like neighbours, and to about 0.03 electron. A positive imbalance makes Vzz more positive, but uneven p orbitals, which aren't counted, often outweigh it.", "Where the asymmetry is near 1, Vzz's sign and axis say little.", "The remaining notes are on the crystal's structure and ground state.", "The magnetic order is undecided, since the lowest states are too close to rank with confidence.", "The electrons with a U may settle in several states, and this is the lowest that a search found in this cell."]}, "run_times": {"this_property": ["r²SCAN+U+rVV10 single point with electric field gradients (47 atoms, 120 k-points, spin-polarised): 2.3 min on 16 vCPUs (Intel Xeon).", "r²SCAN+U+rVV10 single point (47 atoms, 120 k-points, spin-polarised): 1.9 min on 16 vCPUs (AMD EPYC).", "Together these used 67 vCPU-minutes."]}}